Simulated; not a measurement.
{"formula": "Ca2La", "space_group": "Cm", "property": "magnetic ground state among collinear orders", "method": {"name": "r²SCAN", "program": "dft", "known_error": "On metals with no moment on V to Ni or in an f shell in our tests, it told rightly whether a magnet has a net moment or is an antiferromagnet in 4 of 7, gave moments to 7 of 18 that have no magnetic order, and made weak magnets' moments several times too large. Its competing phases and elements may have used any of our builds. Put on one zero, their energies agreed within 0.13 meV per atom in nine of ten, but about one magnetic run in fifty ended in another state."}, "notes": ["The moments are spins alone, and a site's is that within a sphere whose radius is about 0.4 of its atom's shortest bond.", "A label such as Ca1 counts that element's sites, in the structure's order.", "r²SCAN can give a metal moments that are too large, or that the real one lacks, and can choose the wrong order."], "caution": "Some of these results are doubtful; see the notes after them.", "structure": {"cell": {"a": 14.458, "b": 3.854, "c": 9.279, "beta": 105.59}, "sites": [["Ca", "2a", 0, 0, 0], ["Ca", "2a", 0.0561, 0, 0.6135], ["Ca", "2a", 0.3323, 0, 0.6678], ["Ca", "2a", 0.6652, 0, 0.3314], ["La", "2a", 0.3834, 0, 0.2676], ["La", "2a", 0.7269, 0, 0.955]], "relaxed_in": "r²SCAN", "starting_structure": "a calculated one from the Alexandria database"}, "values": {"magnetic_order": "antiferromagnetic", "kind_of_order_is_decided_in_this_method": false, "net_moment_μB_per_formula_unit": 0.0, "site_moments_μB": {"Ca1": [0.18, -0.18, 0.14, -0.14], "Ca3": [0.14, -0.14, 0.08, -0.08], "Ca4": [0.15, -0.15, 0.06, -0.06], "La1": [0.3, -0.3, 0.16, -0.16], "La2": [0.35, -0.35, 0.18, -0.18]}}, "ground_state": {"method": "r²SCAN", "program": "dft", "energy_above_hull_meV_per_atom": 27}, "notes_on_the_results": {"notes": ["By their coarse meshes of k-points, the list's energies can be several meV off.", "Another structure of this formula, one from Alexandria in space group Cmcm, lies 11 meV per atom below the crystal.", "The magnetic order is undecided, since the lowest states are too close to rank with confidence. One of them has a net moment of 0.8 μB per formula unit, and the values are for another. Spins are parallel out to 3.85 Å, and opposed in all of the La1–La2 pairs at 6.39 Å and in none at 6.59 Å. That leaves out the La atoms with smaller moments.", "This is the lowest state found from 14 collinear starts. The list's distances and energies, per magnetic atom, are from rougher runs with fewer k-points, on the structure relaxed from parallel spins. With the two compared states relaxed and with the full k-points, this state lies 2.1 meV per magnetic atom below parallel spins. The list leaves out further states, from +104 up. The atoms that count as magnetic here are 3/4 of the La.", "In its magnetic order, a distortion shifts atoms by up to 0.03 Å, which is averaged out in the structure that is given."]}}